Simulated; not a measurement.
{"formula": "RhSeF", "space_group": "C2/m", "property": "refractive index and optical absorption", "method": {"name": "r²SCAN+rVV10 by independent particles, moved to HSE06's gap, without excitons, local fields, phonons or spin–orbit coupling", "program": "dft"}, "notes": ["The onsets share the error of HSE06's gap. In our tests on 13 compounds of Ru, Rh or Os without moments, to which it gave under 2.3 eV, HSE06's gap was always wider than the measured one, by 0.35 eV on average.", "Coordinates of k are in the reciprocal axes of the conventional cell."], "caution": "Some of these results are doubtful; see the notes after them.", "values": {"refractive_index_at_long_wavelengths": 2.89, "electronic_permittivity": 8.34, "refractive_index_at_589_nm": 3.38, "refractive_index_at_589_nm_by_polarisation": {"at 61° from a": 2.81, "along b": 3.48, "at 26° from c": 3.78}, "birefringence_at_long_wavelengths": 0.613, "birefringence_at_589_nm": 0.965, "abbe_number": null, "onset_of_direct_absorption_at_1_per_μm_eV": 2.06, "onset_above_band_gap_eV": 0.1, "onset_of_direct_absorption_at_10_per_μm_eV": 2.59, "direct_absorption_at_589_nm_per_μm": 1.6, "efficiency_of_an_ideal_solar_cell_0.5_μm_thick_by_direct_absorption_percent": 19.4}, "structure": {"cell": {"a": 11.767, "b": 3.403, "c": 6.071, "beta": 124.5}, "sites": [["Rh", "4i", 0.2513, 0, 0.2438], ["Se", "4i", 0.1229, 0, 0.4379], ["F", "4i", 0.3564, 0, 0.0433]], "relaxed_in": "r²SCAN+rVV10", "starting_structure": "a calculated one, made by putting other elements into a structure from the Materials Project or the Crystallography Open Database and relaxing it with the learned potential PET-OMat"}, "ground_state": {"method": "r²SCAN+rVV10", "program": "dft", "energy_above_hull_meV_per_atom": 27, "magnetic_order": "none"}, "notes_on_the_results": {"notes": ["The shift to HSE06's gap, of 1.03 eV, is probably set by d or f levels. It would then be false for the other transitions, and this spectrum far from the real one.", "Every transition is moved up by 1.03 eV, which makes the least direct gap 2.03 eV, as in HSE06. The band gap in HSE06 is 1.97 eV, and without phonons nothing is absorbed between the two.", "The transition across r²SCAN+rVV10's least direct gap, at a point near k = (0.66, 0, −0.39), is weak: its Kane energy 2|p|²/m is 0.27 eV, as a mean over polarisations. The first transition at that point whose mean Kane energy is 1 eV or more lies 2.15 eV higher.", "Some polarisation reaches 1 per μm at 2.03 eV, and at 2.52 eV all of them do, a spread of 0.49 eV. The first polarisation lies at 10° from a and the last along b, 90° apart.", "Up to 9 eV, the mean ε₂, smoothed, has peaks of 12 at 3.8 eV and 7.8 at 6.6 eV.", "Light of 589 nm lies above the direct gap, so the index there is the real part of a complex one, which we haven't tested and which can change fast with the wavelength. The mean index rises by 0.5905 from 656 to 486 nm, for an Abbe number of 4.0, which doesn't count, since the crystal absorbs at or near those wavelengths.", "Sunlight (AM1.5G) offers 15.3 mA/cm² above the band gap of 1.97 eV, of which a film 500 nm thick on a mirror, with no reflection at its front, absorbs 12.7 by direct transitions. With only the radiative loss of a perfect absorber with that gap, a film's efficiency would be 19.4%. That is as uncertain as the absorption near the edge.", "The shift exceeds the gap that it corrects, so the strength of the absorption near the edge is uncertain. Local fields would lower the index and the absorption most for light polarised perpendicular to its layers. In our tests on four layered semiconductors, that index less the one within the layers was 0.2 to 0.6 too high, so a large birefringence may be half the real one, and a small one many times too small or of the wrong sign.", "The remaining notes are on the crystal's structure and ground state.", "The crystal lies 27 meV per atom above another structure of this formula, one from OQMD in space group P3m1.", "In our tests on compounds of Rh, Ir, Pd, Pt or Au with oxygen or a halogen, so narrow a gap in r²SCAN+rVV10 was typically 45 to 65% narrower than HSE06's, which may itself be too wide."], "on_the_method": {"known_error": "In our test on pyrite, in which so large a shift was set by d levels, this method put the edge of absorption over 1 eV too high."}}, "run_times": {"this_property": ["HSE06 single point with band energies (6 atoms, 225 k-points, bands at 10 k-points): 32 s on 16 vCPUs (AMD EPYC).", "r²SCAN+rVV10 single point with independent-particle optics, 2 runs (6 atoms, 300 k-points): 20 s (1 k-point for the optics, 19 empty bands) and 7.4 min (31 empty bands) on 4 vCPUs (AMD EPYC).", "Together these used 39 vCPU-minutes."]}}